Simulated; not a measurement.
{"formula": "Ca4GeP4", "space_group": "P4_2/nmc", "property": "self-trapping of a carrier as a small polaron", "of": {"carrier": "hole"}, "method": {"name": "r²SCAN supercell at one k-point, searched from several distortions in PBEsol, with the carrier's self-interaction avoided by taking its energy from an orbital of the distorted, neutral cell and its forces from a run with a twentieth of it, and corrected for the cell's size", "program": "VASP 6.6.1, with our DFT code for the permittivities, and pydefect 0.10.1 for the correction", "known_error": "In 34 cases in oxides and halides, of which only three were free holes, it agreed with measurement on whether a carrier traps itself."}, "caution": "Some of these results are doubtful; see the notes after them.", "structure": {"origin_choice": 2, "cell": {"a": 8.295, "c": 6.191}, "sites": [["Ca", "8g", 0.25, 0.0184, 0.5696], ["Ge", "2a", 0.75, 0.25, 0.75], ["P", "8g", 0.25, 0.517, 0.0369]], "relaxed_in": "r²SCAN", "starting_structure": "a calculated one from the Alexandria database"}, "values": {"trapping_energy_eV": null}, "ground_state": {"method": "r²SCAN", "program": "our DFT code", "energy_above_hull_meV_per_atom": 26, "magnetic_order": "none"}, "notes_on_the_results": {"notes": ["The supercell has 54 atoms, and its images lie 10.4 Å apart. In that cell, at one mean-value k-point, away from Γ, VASP relaxed two starting distortions with PBEsol, in which none gave a state that counts as trapped, and then the likeliest of them with r²SCAN. In r²SCAN, at that k-point, the undistorted cell's highest filled orbital is 86% on P and 11% on Ca, counting only what lies within spheres about the atoms. The hole's level is the energy of the highest filled orbital of the distorted, neutral cell.", "Self-trapping energy: not settled, since from one starting structure its level reached the other band edge, which a semilocal gap puts too near, and the method can't follow it there.", "In the lowest localised structure that was reached in r²SCAN, by a relaxation that didn't finish, the hole costs 0.97 eV more than a free one at the valence-band top, and its level lies 0.52 eV above that edge. That energy includes anything that the crystal would gain by the same distortion without the hole. These numbers, and the structure below, are only for information and may be wrong.", "49% of its orbital is on one P, with 14% in all on two more P nearby. The first P's bond to Ge, of 2.34 Å, lengthens by 0.16 Å, and its 6 bonds to Ca, of 2.91 to 3.31 Å, lengthen by between 0.20 and 0.29 Å.", "These energies already include pydefect's correction for the cell's small size, mostly for the ions' polarisation beyond it. It lowers the hole's energy by 0.15 eV and deepens its level by 0.25 eV, but those parts depend on the supercell. The correction uses a high-frequency permittivity of 8.1 to 8.2 by axis, and a static permittivity of 15.6 to 17.4 by axis, from our DFT code's perturbation theory with r²SCAN. That functional gives this crystal a direct gap of only 0.42 eV, so the permittivity is a rough one, from a coarse k-mesh that avoids the points of high symmetry.", "The remaining notes are on the crystal's structure and ground state.", "The crystal lies 26 meV per atom above another structure of this formula, one built by analogy with a form of Ca₄SiP₄, in space group P-43n.", "In r²SCAN, a gap as narrow as this crystal's is often half the real one, or less."]}, "run_times": {"this_property": ["Our DFT code, r²SCAN single point (18 atoms, 24 k-points): 12 s on 4 vCPUs (AMD EPYC).", "Our DFT code, r²SCAN DFPT permittivity and Born charges with their ground state (18 atoms, 36 k-points): 2.4 min on 16 vCPUs (AMD EPYC).", "Our DFT code, r²SCAN DFPT Γ-point phonons with their ground state (18 atoms, 36 k-points): 11 min on 16 vCPUs (AMD EPYC).", "pydefect, finite-size charge corrections: 2 s on 4 vCPUs (AMD EPYC)."]}}